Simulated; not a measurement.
{"formula": "TaIrSi", "space_group": "Pnma", "property": "electric field gradients and quadrupole couplings", "method": {"name": "r²SCAN", "program": "dft", "known_error": "These runs use's own PAW data, which differ from the ground state's."}, "notes": ["The gradients are for atoms at rest. Vzz is the tensor's principal value of largest size. A coupling is the size of eQVzz/h, for the isotope's tabulated quadrupole moment Q (Stone, IAEA, INDC(NDS)-0833, 2021).", "Spin–orbit coupling is left out, which can move the gradients at and beside Ta and Ir. In our tests it moved some heavy elements' by next to nothing, and Bi's in Bi₂Se₃ by over half."], "caution": "Some of these results are doubtful; see the notes after them.", "values": {"sites": {"Ta": {"Vzz_1e21_V_per_m2": -12.1, "asymmetry": 0.2, "isotope": "181Ta", "quadrupole_coupling_size_MHz": 926, "highest_NQR_line_MHz": 198}, "Ir": {"Vzz_1e21_V_per_m2": -4.83, "asymmetry": 0.97, "isotope": "191Ir", "quadrupole_coupling_size_MHz": 95.3, "highest_NQR_line_MHz": 54.6}, "Si": {"Vzz_1e21_V_per_m2": 0.7, "asymmetry": 0.32}}}, "structure": {"cell": {"a": 6.401, "b": 3.78, "c": 7.276}, "sites": [["Ta", "4c", 0.024, 0.25, 0.1715], ["Ir", "4c", 0.145, 0.25, 0.5654], ["Si", "4c", 0.2685, 0.25, 0.8758]], "relaxed_in": "r²SCAN", "starting_structure": "a measured one from the Crystallography Open Database"}, "ground_state": {"method": "r²SCAN", "program": "dft", "energy_above_hull_meV_per_atom": 0, "magnetic_order": "none"}, "notes_on_the_results": {"notes": ["By Löwdin's projections in the DFT code, Ir's d orbitals hold 8.04 electrons, and dxy + dx²−y² − (dxz + dyz)/2 − dz² is +0.03, with z along the axis of Vzz. These counts move charge from anions to cations, so they compare only between sites with like neighbours, and to about 0.03 electron. A positive imbalance makes Vzz more positive, but uneven p orbitals, which aren't counted, often outweigh it.", "The gradient at Ir is less sure than the known error says.", "At Ta and Si, a coarser mesh of k-points may change the gradient by up to a quarter, or by 0.04 × 10²¹ V/m² where it is small.", "Where the asymmetry is near 1, Vzz's sign and axis say little."]}, "run_times": {"this_property": ["r²SCAN single point with electric field gradients (12 atoms, 1,008 k-points): 1.7 min on 4 vCPUs (Intel Xeon).", "r²SCAN single point with electric field gradients on a coarser k-mesh as a check (12 atoms, 500 k-points): 45 s on 4 vCPUs (Intel Xeon).", "r²SCAN single point (12 atoms, 500 k-points): 19 s on 4 vCPUs (AMD EPYC).", "Together these used 11 vCPU-minutes."]}}